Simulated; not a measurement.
{"formula": "La7Ru2Au2", "space_group": "Imm2", "property": "magnetic moments under pressure", "method": {"name": "r²SCAN, from cells of slightly less and more volume with the shape and atoms relaxed, at 0 K", "program": "dft", "known_error": "In our tests of r²SCAN on three strongly magnetic metals, the net moment's fall with pressure was within 12% of the measured one in two of them, but three times too small in YFe₂, and in 29 crystals whose d ln m/d ln V was 1 or more, another meta-GGA found no magnetic order in half, and typically differed by a factor of two in the rest."}, "notes": ["The values leave out spin–orbit coupling."], "caution": "Some of these results are doubtful; see the notes after them.", "values": {"log_moment_slope_with_log_volume": null, "hydrostatic_bulk_modulus_GPa": null}, "structure": {"cell": {"a": 4.093, "b": 15.968, "c": 9.868}, "sites": [["La", "2a", 0, 0, 0], ["La", "4d", 0, 0.1227, 0.4105], ["La", "4d", 0, 0.3157, 0.6061], ["La", "4d", 0, 0.3603, 0.2455], ["Ru", "4d", 0, 0.2555, 0.9701], ["Au", "2a", 0, 0, 0.6709], ["Au", "2b", 0, 0.5, 0.7501]], "relaxed_in": "r²SCAN", "starting_structure": "a calculated one from the Alexandria database"}, "ground_state": {"method": "r²SCAN", "program": "dft", "energy_above_hull_meV_per_atom": 88, "magnetic_order": "ferromagnetic", "kind_of_order_is_decided_in_this_method": false}, "notes_on_the_results": {"notes": ["Under pressure the structure rearranges, with atoms moving by up to 0.13 Å, so the numbers that follow may be far off, and don't count as results. With 2% less and more volume (steps of 0.02 in ln V), and the shape and atoms relaxed, in the same magnetic order, the pressure changes by +0.73 and −0.49 GPa, which is a bulk modulus of 30.7 GPa. Each 1% of volume changes a by 0.59%, b by 0.61% and c by −0.20%. The moments are lost when squeezed, so no slope is given. From the squeezed cell to the stretched one, the integral of the spin density's size is 0.024, 0.054 and 0.101 μB per atom.", "Its elastic constants didn't settle whether the structure is mechanically stable, and these results are for it with its symmetry kept.", "The remaining notes are on the crystal's structure and ground state.", "The crystal's relaxation moved far from the starting structure.", "The magnetic order is undecided, since the lowest states are too close to rank with confidence. DFT often gives a metal weak moments that the real one lacks, so this one's may not be real."]}, "run_times": {"this_property": ["r²SCAN relaxation in a fixed cell, 10 runs (11 atoms, 288 k-points, spin-polarised): from 7.2 min (5 steps) to 18 min (6 steps) on 16 vCPUs (Intel Xeon), summing to 2.0 h."]}}